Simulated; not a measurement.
{"formula": "CsSbS2", "space_group": "P2_1/c", "property": "Seebeck coefficient against doping and temperature", "of": {"carriers": "electrons"}, "method": {"name": "Boltzmann equation at a constant relaxation time, on r²SCAN's bands with spin–orbit coupling and without rVV10", "program": "The DFT code and BoltzTraP2 26.3.1", "known_error": "In our only tests with gaps over 1 eV in r²SCAN, on three oxides and TiCoSb, whose gaps reach 2.2 eV, it fell short of all 14 measured coefficients, typically by a third. Our checks add no k-points between the lines that a note describes, so a value can occasionally be off by several times what they show, above all where many bands cross near an edge, as in a supercell."}, "notes": ["Each mass is that of one parabolic band with as many electrons and the same conductivity or Seebeck coefficient.", "While one sign of carrier conducts, the coefficient depends on how the relaxation time changes with energy, and not on its length. The second set of values has scattering in proportion to the density of states, which in doped crystals missed measurements by more, nearly always falling short, and sometimes had the wrong sign.", "The highest power factor is sought among the dopings of 10¹⁷ to 10²¹ per cm³ that give the coefficient the carriers' own sign, and leave the Fermi level within 0.5 eV of the gap.", "Doping only moves the Fermi level in the static crystal's bands, which is crude at 10²¹ per cm³. Phonon drag and polarons are left out, and whether the crystal can be so doped or so heated isn't calculated.", "The remaining notes are on the crystal's structure and ground state.", "The gap in r²SCAN+rVV10 is typically 20 to 30% too narrow, by our tests."], "caution": "Some of these results are doubtful; see the notes after them.", "values": {"net_doping_per_cm3": [1e+18, 1e+19, 1e+20, 1e+21], "seebeck_coefficient_microvolt_per_K": {"300 K": [-551, -354, -161, -13], "600 K": [-613, -414, -217, -38], "900 K": [-647, -449, -251, -65]}, "seebeck_coefficient_with_scattering_by_density_of_states_microvolt_per_K": {"300 K": [-525, -329, -144, 10], "600 K": [-592, -394, -197, 1], "900 K": [-622, -424, -225, -21]}, "seebeck_coefficient_by_axis_microvolt_per_K": {"best conducting": {"300 K": [-552, -354, -161, -10], "600 K": [-612, -413, -215, -29], "900 K": [-643, -445, -246, -53]}, "second": {"300 K": [-555, -357, -165, null], "600 K": [-621, -423, -226, null], "900 K": [-662, -464, -267, null]}, "third": {"300 K": [-498, -300, -118, -67], "600 K": [-605, -408, -224, -172], "900 K": [-720, -523, -338, -210]}}, "conductivity_over_relaxation_time_1e18_per_ohm_m_s": {"300 K": [0.043, 0.42, 4.1, 25], "600 K": [0.037, 0.37, 3.6, 22], "900 K": [0.031, 0.31, 3.0, 19]}, "conductivity_over_relaxation_time_by_axis_1e18_per_ohm_m_s": {"best conducting": {"300 K": [0.11, 1.1, 10, 62], "600 K": [0.095, 0.94, 9.1, 55], "900 K": [0.078, 0.78, 7.5, 47]}, "second": {"300 K": [0.016, 0.16, 1.6, null], "600 K": [0.015, 0.15, 1.4, null], "900 K": [0.013, 0.13, 1.3, null]}, "third": {"300 K": [0.0025, 0.024, 0.18, 1.1], "600 K": [0.0016, 0.016, 0.14, 1.5], "900 K": [0.0016, 0.016, 0.15, 1.9]}}, "fermi_level_above_the_conduction_band_bottom_eV": {"300 K": [-0.11, -0.04, 0.03, 0.24], "600 K": [-0.26, -0.14, -0.01, 0.22], "900 K": [-0.44, -0.26, -0.07, 0.2]}, "conductivity_mass_in_electron_masses": {"300 K": [0.66, 0.67, 0.69, 1.1], "600 K": [0.76, 0.76, 0.79, 1.3], "900 K": [0.91, 0.91, 0.95, 1.5]}, "seebeck_mass_in_electron_masses": {"300 K": [1.6, 1.6, 1.5, 0.45], "600 K": [1.3, 1.3, 1.2, 0.63], "900 K": [1.1, 1.1, 1.1, 0.73]}, "highest_power_factor_over_relaxation_time_1e10_W_per_m_K2_s": {"300 K": 11, "600 K": 17, "900 K": 21}, "doping_at_that_power_factor_per_cm3": {"300 K": 9e+19, "600 K": 2e+20, "900 K": 2e+20}, "seebeck_coefficient_at_that_power_factor_microvolt_per_K": {"300 K": -167, "600 K": -181, "900 K": -188}, "gap_of_these_bands_eV": 2.15}, "structure": {"cell": {"a": 7.539, "b": 9.802, "c": 7.121, "beta": 102.32}, "sites": [["Cs", "4e", 0.1564, 0.0688, 0.2896], ["Sb", "4e", 0.4059, 0.6675, 0.3617], ["S", "4e", 0.1849, 0.7452, 0.547], ["S", "4e", 0.3174, 0.0655, 0.8019]], "relaxed_in": "r²SCAN+rVV10", "starting_structure": "a measured one from the Crystallography Open Database"}, "ground_state": {"method": "r²SCAN+rVV10", "program": "dft", "energy_above_hull_meV_per_atom": 0, "magnetic_order": "none"}, "notes_on_the_results": {"notes": ["The bands have a gap of 2.15 eV, against a gap of 2.18 eV without spin–orbit coupling.", "Within 0.3 eV of their bottom, the conduction bands have minima at a point near k = (0.29, 0, 0) (2 valleys). Here k is in the reciprocal axes of the conventional cell. Valleys with a barrier of under 15 meV between them count as one. Where two bands cross, the interpolation can make the crossing look like a valley.", "The sums count the calculated bands' states within 1.2 eV of the band edges, with BoltzTraP2's limit on the Fermi function's argument (fd._FD_XMAX) set to 60. For the second set, our script finds the mean squared velocity at each energy in bins of 0.005 meV, on up to eight randomly shifted k-meshes.", "BoltzTraP2 interpolated the bands from 601 k-points that symmetry leaves distinct, and misses further points near the edges by about 1 meV. The crystal's lattice planes lie up to 9.8 Å apart, so each k-point near a band edge was put on a line of 12 across the zone, at right angles to those planes. As a check, the sums were repeated with lines of half as many, and with a Fourier series that is smoother from one line to the next, each time with other random shifts. That changes the given tables of Seebeck coefficients and conductivities by 5% or less, with a coefficient's size taken as at least 86 μV/K and at most 500. Any that it changes by over 5%, or doesn't give, is null, as is an axis's coefficient wherever its conductivity is. So is any mass or power factor that rests on one, or itself changes by over 10%, or whose best doping isn't settled.", "The values without an axis are for grains of all orientations side by side. In so low a symmetry the axes are the conductivity's principal ones, which are found anew at each doping and temperature. It can conduct under 5% as well along the third as it does at best, so the coefficient there is of little use."]}, "run_times": {"this_property": ["r²SCAN single point (16 atoms, 20 k-points): 7 s on 4 vCPUs (AMD EPYC).", "r²SCAN single point (16 atoms, 90 k-points): 12 s on 16 vCPUs (Intel Xeon).", "r²SCAN single point with band energies, 2 runs (16 atoms, 20 k-points): 7 s (bands at 61 k-points) and 12 s (bands at 66 k-points) on 16 vCPUs.", "r²SCAN single point with band energies (16 atoms, 20 k-points, bands at 15 k-points): 11 s on 4 vCPUs (AMD EPYC).", "r²SCAN+SOC single point with band energies, 3 runs (16 atoms, 20 k-points): from 32 s (bands at 32 k-points) to 2.4 min (bands at 191 k-points) on 16 vCPUs (AMD EPYC), summing to 4.2 min.", "r²SCAN+SOC single point with band energies, 2 runs (16 atoms, 20 k-points): 4.1 min (bands at 157 k-points) and 4.1 min (bands at 158 k-points) on 16 vCPUs (Intel Xeon).", "BoltzTraP2, band interpolation and Boltzmann transport, 3 runs (16 atoms, 17 bands): from 12 s to 20 s (both of those: 601 irreducible k-points) on 4 vCPUs (AMD EPYC), summing to 49 s.", "BoltzTraP2, band interpolation and search for valleys (16 atoms, 17 bands, 292 irreducible k-points): 3 s on 4 vCPUs (AMD EPYC).", "Together these used 3.5 vCPU-hours."]}}